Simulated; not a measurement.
{"formula": "NiFe2O4", "space_group": "Imma", "property": "the elastic constants, and the bulk, shear and Young's moduli", "method": {"name": "small strains, starting from the crystal as relaxed in rev-vdW-DF2", "program": "VASP 6.6.1", "run_in": "rev-vdW-DF2", "as_run": ["VASP strained the relaxed crystal, in rev-vdW-DF2."], "by_quantity": ["elastic constant C₁₁, elastic constant C₁₂, elastic constant C₁₃, elastic constant C₃₃, elastic constant C₄₄, elastic constant C₆₆: rev-vdW-DF2; in the model cell's axes, which needn't be the real crystal's"], "in_general": "The cell is strained slightly along each independent direction, its atoms are relaxed, and the elastic constants are read from the stresses, in the ground state's own method and magnetic order. The moduli are Hill's means for a dense polycrystal at 0 K. They say how a perfect crystal gives at first, and nothing of when it yields or breaks. Our DFT code, VASP or ABINIT gives the forces and stresses, and our own scripts fit the constants to them. Outside our DFT code they also relax the atoms, and they correct VASP's stress for its cutoff.", "caveats": ["The ground state's runs didn't search the filling of the open d or f shell, so a state of lower energy, perhaps with a gap, may have been missed.", "The real crystal is a cubic inverse spinel, with Ni and Fe mixed on the octahedral sites. This is an ordered model of it, in Imma, whose a and b axes lie at 45° to the cube's."]}, "notes": ["VASP strained the relaxed crystal, in rev-vdW-DF2."], "values": {"bulk_modulus_in_GPa": 180, "shear_modulus_in_GPa": 60, "Young's_modulus_in_GPa": 163}, "structure": {"cell": {"a": 5.842, "b": 5.896, "c": 8.233}, "sites": [["Ni", "4a", 0, 0, 0], ["Fe", "4c", 0.25, 0.25, 0.25], ["Fe", "4e", 0, 0.25, 0.6243], ["O", "8h", 0, 0.0109, 0.2478], ["O", "8i", 0.2398, 0.25, 0.0072]], "relaxed_in": "rev-vdW-DF2", "starting_structure": "a calculated one from the Materials Project"}, "notes_on_the_results": {"notes": ["Elastic constants in GPa (atoms relaxed under strains of about 2%, x along a and y in the plane of a and b): C₁₁ = 263, C₁₂ = 124, C₁₃ = 137, C₂₂ = 279, C₂₃ = 155, C₃₃ = 249, C₄₄ = 64.3, C₅₅ = 63.9, C₆₆ = 51.7.", "A polycrystal, by Hill's mean: bulk modulus 180 GPa, shear modulus 60.4 GPa, Young's modulus 163 GPa, Poisson's ratio 0.35."]}, "run_times": {"this_calculation": ["The learned potential PET-OMat, finite-difference Hessian to precondition DFT's relaxation, 7 runs (14 atoms): 9 to 12 s each on 4 vCPUs (Intel Xeon), summing to 77 s.", "VASP, rev-vdW-DF2 relaxation in a fixed cell for the elastic constants, 7 runs (14 atoms, 10×10×10 k-mesh, spin-polarised): from 36 min (3 steps) to 2.6 h (6 steps) on 16 vCPUs, summing to 13 h.", "Together these used 216 vCPU-hours."]}}